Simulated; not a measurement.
{"formula": "Ca4Au10In3", "space_group": "Cmce", "property": "Mössbauer parameters", "of": {"nucleus": "197Au"}, "method": {"name": "r²SCAN", "program": "dft", "known_error": "Those of linear gold(I) were 11 to 38% too small, and those of square-planar gold(III) up to 1.9 mm/s off, most of all where the measured one is near zero."}, "notes": ["Spin–orbit coupling is left out, which can move the gradients at and beside Au and In. In our tests it moved some heavy elements' by next to nothing, and Bi's in Bi₂Se₃ by over half.", "The line was fitted to shifts from −1.47 to +2.45 mm/s, so one outside that range may be further off."], "caution": "Some of these results are doubtful; see the notes after them.", "structure": {"cell": {"a": 13.842, "b": 10.085, "c": 10.202}, "sites": [["Ca", "8d", 0.3042, 0, 0], ["Ca", "8f", 0, 0.1978, 0.2981], ["Au", "8f", 0, 0.0987, 0.5966], ["Au", "16g", 0.1421, 0.0247, 0.7936], ["Au", "16g", 0.1424, 0.206, 0.016], ["In", "4a", 0, 0, 0], ["In", "8e", 0.25, 0.2321, 0.25]], "relaxed_in": "r²SCAN", "starting_structure": "a measured one from the Crystallography Open Database"}, "values": {"sites": {"Au1": {"isomer_shift_mm_per_s": null, "quadrupole_splitting_mm_per_s": 0.71, "Vzz_1e21_V_per_m2": 6.24, "asymmetry": 0.71, "Vzz_axis": "along its bonds to Au and Ca"}, "Au2": {"isomer_shift_mm_per_s": null, "quadrupole_splitting_mm_per_s": -0.67, "Vzz_1e21_V_per_m2": -5.99, "asymmetry": 0.56, "Vzz_axis": "at 80° to its shortest bond (to In)"}, "Au3": {"isomer_shift_mm_per_s": null, "quadrupole_splitting_mm_per_s": -0.78, "Vzz_1e21_V_per_m2": -7.0, "asymmetry": 0.53, "Vzz_axis": "at 41° to its shortest bond (to In)"}}}, "ground_state": {"method": "r²SCAN", "program": "dft", "energy_above_hull_meV_per_atom": 0, "magnetic_order": "none"}, "notes_on_the_results": {"notes": ["The parameters are for atoms at rest. Velocities are for the γ ray of 77.3 keV. The splitting has the sign of eQVzz, for the ground level's tabulated quadrupole moment Q of +547 mb (Stone, IAEA, INDC(NDS)-0833, 2021). A site's number counts its element's sites in the structure's order.", "At Au1 the isomer shift comes out as +4.52 mm/s.", "At Au1, a coarser mesh of k-points changes the quadrupole splitting by 0.08 mm/s.", "At Au2 the isomer shift comes out as +3.69 mm/s.", "At Au2, a coarser mesh of k-points changes the quadrupole splitting by 0.08 mm/s.", "At Au3 the isomer shift comes out as +3.79 mm/s.", "At Au3, a coarser mesh of k-points changes the quadrupole splitting by 0.10 mm/s.", "By Löwdin's projections in the DFT code, Au1's d orbitals hold 9.72 electrons, and dxy + dx²−y² − (dxz + dyz)/2 − dz² is −0.01, with z along the axis of Vzz; Au2's d orbitals hold 9.70 electrons, and dxy + dx²−y² − (dxz + dyz)/2 − dz² is +0.01, with z along the axis of Vzz; Au3's d orbitals hold 9.70 electrons, and dxy + dx²−y² − (dxz + dyz)/2 − dz² is 0.00, with z along the axis of Vzz. These counts move charge from anions to cations, so they compare only between sites with like neighbours, and to about 0.03 electron. A positive imbalance makes Vzz more positive, but uneven p orbitals, which aren't counted, often outweigh it.", "The isomer shift is against a source in Pt, from the density at the nucleus by a straight line that is fitted to the measured shifts of 12 sites. It misses those by nearly a fifth of their range, so the shift isn't given as a value."]}, "run_times": {"this_property": ["r²SCAN single point with electric field gradients (34 atoms, 144 k-points): 96 s on 16 vCPUs (Intel Xeon).", "r²SCAN single point with electric field gradients on a coarser k-mesh as a check (34 atoms, 72 k-points): 98 s on 4 vCPUs (Intel Xeon).", "r²SCAN single point (34 atoms, 128 k-points): 81 s on 16 vCPUs (AMD EPYC).", "Together these used 54 vCPU-minutes."]}}